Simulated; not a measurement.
{"formula": "AgPu(SO4)2", "space_group": "C2/m", "property": "relaxed structure and formation energy", "method": {"name": "r²SCAN", "program": "dft", "known_error": "On compounds of Pa to Cm in our tests, with or without rVV10, it missed over 50 measured formation enthalpies by 0.07 to 0.08 eV per atom and 147 volumes by 2.2% on average."}, "notes": ["A learned potential took the relaxation's first steps, and DFT finished it. No distortion of lower symmetry was looked for, except any that an order of spins or orbitals brings, so the crystal may be unstable against one.", "The values with spin–orbit coupling rest on a further run, with no atom moved and the spins started along c. All the others leave it out. With Pa to Cm we haven't tested the coupling's effect on the formation energy against measurement, and it can differ much between functionals and between programs.", "The hull is built from a list of measured and predicted phases of these elements, in the same method. Most of those were relaxed by a learned potential and then loosely by DFT, which in a few left the potential's cell as it was.", "In our tests the cohesive energies of 22 transition metals missed by 0.4 eV per atom on average, and a compound carries its elements' errors in proportion.", "In our tests the cohesive energies of Th to Cm missed by up to 1 eV per atom.", "The density takes Pu's mass number as 244.", "A label such as O1 counts that element's sites, in the structure's order.", "Through its 6 O, Ag shares edges with 2 Pu, and corners with 6 S. Through its 6 O, Pu shares edges with 2 Ag, and corners with 6 S. Through its 4 O, S shares corners with 3 Ag and 3 Pu.", "Our list of phases has no other structure of this formula, so none was compared.", "A partly filled 5f shell has several states in r²SCAN, and a calculation can end in one that is up to 0.1 eV per atom above the lowest, with another gap and another ranking of the magnetic orders. An order of the 5f electrons can distort a crystal far more here than it really does: in our tests it strained a cubic one by 3.5%.", "The moments on plutonium are the spins alone, without the orbital moment, which opposes the spin and is usually as large or larger. The real moments on plutonium, and their order, may be quite different, or they may vanish. With five 5f electrons plutonium's real moment is about 1 μB at most, and with six it is zero, so a larger spin here doesn't mean a larger real moment.", "Plutonium has no stable isotope, so this crystal is radioactive.", "With spin–orbit coupling a gap in r²SCAN is usually too narrow, so it needn't be nearer the real one than the gap without.", "r²SCAN can choose the wrong magnetic order, or give one to a crystal that really has none."], "caution": "Some of these results are doubtful; see the notes after them.", "structure": {"cell": {"a": 7.983, "b": 5.38, "c": 8.001, "beta": 91.5}, "sites": [["Ag", "2a", 0, 0, 0], ["Pu", "2c", 0, 0, 0.5], ["S", "4i", 0.3842, 0, 0.2541], ["O", "4i", 0.2842, 0, 0.1017], ["O", "4i", 0.2843, 0, 0.4113], ["O", "8j", 0.0071, 0.2743, 0.7354]], "relaxed_in": "r²SCAN", "before_relaxation": {"source": "a calculated one from the Alexandria database", "space_group": "P-3m1", "cell": {"a": 5.573, "c": 6.987}, "sites": [["Ag", "1a", 0, 0, 0], ["Pu", "1b", 0, 0, 0.5], ["S", "2d", "1/3", "2/3", 0.2101], ["O", "2d", "1/3", "2/3", 0.0033], ["O", "6i", 0.1879, 0.8121, 0.2893]]}}, "values": {"formation_energy_eV_per_atom": -1.803, "energy_above_hull_meV_per_atom": 13, "cohesive_energy_eV_per_atom": 4.7, "band_gap_eV": 1.0, "gap_is_direct": true, "least_direct_gap_eV": 1.0, "density_g_per_cm3": 5.26, "volume_Å3_per_atom": 14.31, "magnetic_order": "ferromagnetic", "kind_of_order_is_decided_in_this_method": false, "net_moment_μB_per_formula_unit": 5.0, "formation_energy_with_spin_orbit_eV_per_atom": -1.786, "band_gap_with_spin_orbit_eV": 0.71, "dimensions_of_bonding": 3, "is_polar": false, "nearest_neighbours_Å": {"S–O": 1.44, "Ag–O": 2.39, "Pu–O": 2.39}, "neighbours": {"Ag": "6 O (2 at 2.39 and 4 at 2.58 Å)", "Pu": "6 O (4 at 2.39 and 2 at 2.40 Å) [PuO₆ octahedron, angles 76 to 104°]", "S": "4 O (1 at 1.44, 2 at 1.49 and 1 at 1.51 Å)", "O1": "1 S at 1.44 Å and 1 Ag at 2.39 Å (S–O–Ag 142°)", "O2": "1 S at 1.51 Å and 1 Pu at 2.40 Å", "O3": "1 S at 1.49 Å, 1 Pu at 2.39 Å and 1 Ag at 2.58 Å"}, "lowest_mixture_of_other_formulas": [{"formula": "Pu2(SO4)3", "space_group": "C2/c", "share_of_atoms": 0.708, "formation_energy_eV_per_atom": -2.158, "structure_is_by_analogy": true}, {"formula": "Ag2SO4", "space_group": "Fddd", "share_of_atoms": 0.292, "formation_energy_eV_per_atom": -0.986, "structure_is_from": "the Materials Project"}], "energy_above_that_mixture_meV_per_atom": 13}, "notes_on_the_results": {"notes": ["The lowest orders that were compared lie within 1 meV per magnetic atom of each other, so in this method the crystal would order only below about 10 K, if at all, unless other pairs of spins couple more strongly.", "The crystal's relaxation moved far from the starting structure.", "The crystal's relaxation began in space group P-3m1 with 12 atoms in the primitive cell, and didn't keep that symmetry.", "The formation energy is relative to fcc Ag, distorted δ-Pu (not its usual form, antiferromagnetic in r²SCAN, unlike the real metal), orthorhombic S₈ and O₂ molecules.", "The magnetic order is undecided, since the lowest states are too close to rank with confidence.", "The starting structure's symmetry leaves electrons in a partly filled degenerate level, so strains that split it were tried too, and led to this state.", "Spin–orbit coupling, which the search of orders leaves out, splits an f shell's levels by itself, so the real crystal may gain nothing by distorting.", "The band gap is direct, at the zone-boundary point k = (0.5, 0.5, −0.5). Both edges of the gap belong to the majority spin. The valence bands are as high at Γ, to within 0.01 eV. r²SCAN puts the filled 5f levels of plutonium too high and the empty ones too low, so the real gap may be much wider than r²SCAN's, as it was by 1.5 to 2 eV in our tests of three dioxides. Here k is in the reciprocal axes of the conventional cell."]}, "run_times": {"relaxation_and_ground_state": ["The learned potential PET-OMat, first guess at the structure, which DFT may not use (12 atoms): 7 s on 4 vCPUs (AMD EPYC).", "r²SCAN single point, 8 runs (12 atoms, spin-polarised): from 40 s (135 k-points, light settings) to 88 s (120 k-points, light settings) on 4 vCPUs (Intel Xeon), summing to 7.7 min.", "r²SCAN single point, 17 runs (spin-polarised): from 14 s (24 atoms, 72 k-points, light settings) to 87 s (24 atoms, 108 k-points) on 16 vCPUs (Intel Xeon), summing to 8.9 min.", "r²SCAN relaxation, 4 runs (spin-polarised): from 19 s (12 atoms, 48 k-points, 2 steps) to 3.2 min (24 atoms, 36 k-points, 18 steps) on 16 vCPUs, summing to 7.4 min.", "r²SCAN relaxation, unconverged (12 atoms, 60 k-points, spin-polarised, 30 steps): 5.1 min on 16 vCPUs (Intel Xeon).", "r²SCAN single point with band energies, 2 runs (12 atoms, 240 k-points, spin-polarised): 20 s (bands at 31 k-points) and 33 s (bands at 124 k-points) on 16 vCPUs.", "r²SCAN single point with band energies (12 atoms, 32 k-points, bands at 18 k-points, spin-polarised): 65 s on 4 vCPUs (Intel Xeon).", "r²SCAN+SOC single point with band energies, 2 runs (12 atoms, 32 k-points): 1.7 min (bands at 18 k-points) and 8.0 min (with a search for the band edges over many further k-points) on 16 vCPUs (Intel Xeon).", "Together these used 9.2 vCPU-hours."]}}